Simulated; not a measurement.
{"material": "amorphous SiO₂/largely crystalline HfO₂ with an oxide layer of 50% Ba and 50% La, at 3.6×10¹⁴ cations/cm²", "family": "thinner and thicker dipole layers between amorphous silica and largely crystalline hafnia", "design": {"dopant": "La", "codopant": "Ba", "share": 50, "cations": 4}, "added_cations_1e14_per_cm2": {"Ba": 1.81, "La": 1.81}, "method": "Learned potentials made this structure. NEP89 quenched the two films, and PET-MAD relaxed them, and then, with every mass set to 25 u, melted the middle of the stack at 5000 K, held it at 3200 K for 4.5 ps, cooled it to 1400 K in 9 ps and then to 100 K, and relaxed it. r²SCAN at 500 eV (PAW, Γ point, dipole correction) then relaxed it for up to 12 steps, towards 0.12 eV/Å. Atoms tagged 0 stayed where the potentials put them, and those tagged 2 moved as one body. The undoped stacks' and crystalline oxides' values were calculated beforehand in the DFT code, with the same PAW files. A threshold shift is the vacuum step of a blank, which is the same stack with a layer of HfO₂, less this stack's. The blank's layer has as many cations as this one. What HSE06 adds to the blank is taken from a blank with eight. No cell was tested for whether bonds still join the silica to the hafnia.", "check_against_measurements": "At this dose the method failed its check. With La, Al and Y, mean shifts from the blank were 0.165 V off, where predicting no shift gives 0.166, though the three came out in the measured order. From the stack with no layer, which wasn't the check's zero, they were 0.05 V off. The measured values were interpolated or scaled from other doses, and the other elements and quantities are unchecked at this one. No measured shift was compared for Ba. Measured with La alone, in other stacks: −55 mV for each 10¹⁴/cm² (Suarez-Segovia et al., IEEE Electron Device Letters), and −0.35 V from a cap of unknown dose (Sato et al., VLSI Symposium 2008).", "limits": "There is no silicon channel, gate metal or fixed charge, and the layer was put at the interface by hand. The potentials have no explicit long-range electrostatics. PET-MAD's energies favour large dipoles more than r²SCAN's do, so it probably exaggerates differences between layers. The slab's free faces can set its gap. The melt's height is fixed by an assumed volume for each oxide, which the added thickness mostly repeats.", "note": "This is one small glass. Its step scatters from glass to glass by 0.6 to 1.2 V, depending on the layer, so only the mean of many is a prediction. A state's shares are as the DFT code divides it among the atoms, and another division would give other shares.", "zero_of_the_shifts": "The blank only adds HfO₂ to HfO₂, which should shift nothing, yet its vacuum step lies 0.21 ± 0.05 V from that of the stack with no layer, for an unknown cause. So the zero of these shifts is unsure by about that much, and those from the blank were mostly more negative than the measured ones.", "threshold_shift_of_all_cells_V": {"mean": -0.642, "standard_error": 0.069, "cells": 128, "mean_from_the_stack_with_no_layer": -0.429}, "r2SCAN": {"vacuum_step_hafnia_less_silica_eV": -0.519, "slab_gap_eV": 3.964, "highest_filled_state_shares": {"O": 0.93, "Si": 0.0, "Hf": 0.04, "La": 0.03, "Ba": 0.0}, "lowest_empty_state_shares": {"O": 0.4, "Si": 0.0, "Hf": 0.59, "La": 0.0, "Ba": 0.0}, "threshold_shift_V": -1.319, "largest_force_left_eV_per_angstrom": 1.099, "dopants": {"Ba": {"effective_coordination_number": 5.65, "oxygen_bond_angstrom": 2.75, "share_of_its_oxygens_on_Si": 0.42, "share_of_its_oxygens_on_Hf": 0.83}, "La": {"effective_coordination_number": 6.2, "oxygen_bond_angstrom": 2.451, "share_of_its_oxygens_on_Si": 0.23, "share_of_its_oxygens_on_Hf": 0.85}}, "Si_O_Si_bridges": 45, "oxygens_on_one_Si": 6, "O_O_bonds": 0}, "structure_from_the_learned_potentials": {"cell_angstrom": [10.5, 10.5, 28.0], "elements": "O Si Si O O Si Si O O Si O O O O O O Si Si O O O O O Si O O O O O Si O O Si Si Si O O O O O Si O Si O O Si O Si O O O O O O Si Si Si O Si O Si O O O O O Si Si Si O O O O O O O Hf O O Hf Hf O Hf O Hf O O Hf O O O Hf O O Hf O Hf O O Hf O O O O Hf O O O Hf Hf O O O Hf O Hf O Hf O O O Hf O Hf O Hf O O O Hf O O Hf O O Hf O Hf O O O Hf O O O La Ba O O Ba O O La", "tags": "011101101001001000001100111100000101100011010011010001100011010011011000122121121211212112122221111211222212211222212111211221121211122122112122111111111", "positions_angstrom": [[3.617, 1.126, 7.318], [1.977, 1.602, 14.112], [7.752, 0.611, 11.113], [7.222, 0.632, 9.56], [2.63, 7.328, 5.492], [7.093, 5.713, 11.521], [3.346, 1.405, 11.431], [6.095, 4.151, 5.729], [7.281, 7.039, 12.486], [1.507, 3.139, 6.114], [9.418, 0.23, 5.946], [2.196, 8.475, 9.929], [2.141, 4.634, 5.876], [0.182, 6.115, 5.938], [6.251, 3.045, 10.069], [10.441, 2.784, 5.782], [6.279, 2.517, 5.919], [1.749, 6.162, 6.268], [7.219, 9.412, 6.797], [8.988, 1.961, 7.868], [3.371, 10.283, 11.601], [7.323, 9.73, 11.843], [2.459, 2.173, 5.218], [8.832, 9.543, 6.898], [6.519, 4.359, 12.268], [2.313, 7.894, 12.414], [0.376, 6.872, 13.773], [9.194, 8.801, 13.226], [9.32, 8.074, 6.502], [2.61, 7.685, 8.587], [4.846, 8.746, 6.258], [6.202, 2.205, 7.518], [6.778, 5.261, 6.719], [8.211, 8.353, 12.067], [9.443, 6.507, 6.874], [9.311, 0.923, 10.592], [7.298, 1.811, 12.127], [1.699, 2.822, 7.709], [9.465, 6.393, 8.505], [7.808, 2.2, 5.467], [9.528, 6.553, 10.162], [6.028, 6.137, 10.389], [3.26, 8.761, 6.035], [1.932, 5.159, 12.785], [5.09, 1.649, 5.202], [9.194, 1.832, 6.244], [2.946, 1.714, 9.88], [3.072, 8.729, 11.277], [9.324, 9.931, 8.397], [8.537, 5.399, 10.827], [3.969, 6.852, 8.901], [2.619, 8.9, 7.513], [6.53, 4.688, 8.219], [0.429, 6.499, 10.985], [6.149, 2.886, 11.65], [3.077, 2.262, 8.345], [6.088, 8.315, 7.165], [6.265, 6.781, 6.674], [1.308, 6.554, 12.446], [2.347, 1.908, 12.553], [3.602, 1.123, 5.688], [4.756, 2.113, 11.905], [8.343, 5.433, 6.374], [1.749, 6.509, 7.875], [4.593, 8.16, 11.091], [4.006, 6.267, 18.506], [5.746, 3.326, 8.596], [8.781, 0.819, 9.018], [5.192, 7.371, 9.817], [5.972, 8.356, 8.797], [3.092, 10.142, 5.185], [4.138, 3.494, 8.446], [1.05, 6.164, 19.091], [0.19, 7.887, 20.792], [0.239, 9.638, 22.746], [6.258, 2.61, 18.949], [1.604, 9.636, 21.272], [0.786, 1.176, 16.959], [8.439, 2.896, 15.607], [6.853, 2.629, 21.29], [0.042, 8.023, 18.679], [5.442, 0.884, 20.802], [7.884, 2.959, 17.467], [8.121, 9.205, 15.607], [9.445, 4.38, 22.382], [6.073, 0.225, 16.969], [8.297, 9.634, 22.812], [0.105, 4.32, 18.698], [0.768, 7.688, 16.803], [7.965, 4.379, 21.003], [6.423, 4.498, 17.046], [6.853, 6.13, 21.29], [3.04, 9.634, 22.806], [8.299, 6.134, 22.812], [1.604, 2.635, 21.269], [6.542, 9.581, 19.225], [5.126, 7.889, 18.746], [0.287, 9.677, 15.415], [3.337, 8.384, 16.316], [6.856, 9.631, 21.285], [4.011, 9.463, 18.983], [1.042, 4.314, 16.934], [5.483, 2.63, 22.762], [5.438, 4.379, 20.804], [1.603, 6.136, 21.272], [2.719, 7.887, 20.988], [8.862, 4.814, 17.836], [7.968, 7.881, 20.998], [9.443, 7.882, 22.382], [5.254, 4.527, 18.686], [3.718, 3.848, 17.68], [5.439, 7.875, 20.803], [8.298, 2.629, 22.815], [9.445, 0.883, 22.381], [5.484, 6.128, 22.762], [1.931, 9.814, 16.552], [0.188, 4.385, 20.79], [2.316, 2.59, 17.076], [3.412, 0.932, 17.409], [0.367, 1.699, 14.017], [0.24, 2.636, 22.747], [10.282, 0.923, 18.671], [6.241, 7.844, 17.054], [4.186, 4.384, 22.384], [5.483, 9.632, 22.753], [9.763, 7.978, 15.014], [6.555, 6.153, 19.166], [2.722, 0.884, 20.986], [9.293, 9.69, 18.995], [4.187, 7.883, 22.384], [1.38, 2.654, 19.106], [8.757, 7.622, 17.875], [5.027, 0.604, 18.591], [2.718, 4.388, 20.988], [0.239, 6.134, 22.748], [7.749, 9.531, 17.569], [0.193, 0.889, 20.79], [4.188, 0.882, 22.382], [1.283, 9.661, 18.738], [8.62, 6.327, 15.385], [7.97, 0.882, 20.995], [7.588, 6.223, 17.035], [3.041, 2.635, 22.798], [3.041, 6.137, 22.803], [2.43, 2.838, 15.087], [9.077, 0.791, 14.885], [10.413, 4.294, 14.336], [2.658, 0.26, 14.776], [9.303, 2.69, 18.959], [5.111, 9.452, 14.893], [8.583, 0.918, 17.353], [8.826, 7.971, 10.603], [2.566, 6.196, 16.731]]}, "structure_after_r2SCAN": {"cell_angstrom": [10.5, 10.5, 28.0], "elements": "O Si Si O O Si Si O O Si O O O O O O Si Si O O O O O Si O O O O O Si O O Si Si Si O O O O O Si O Si O O Si O Si O O O O O O Si Si Si O Si O Si O O O O O Si Si Si O O O O O O O Hf O O Hf Hf O Hf O Hf O O Hf O O O Hf O O Hf O Hf O O Hf O O O O Hf O O O Hf Hf O O O Hf O Hf O Hf O O O Hf O Hf O Hf O O O Hf O O Hf O O Hf O Hf O O O Hf O O O La Ba O O Ba O O La", "tags": "011101101001001000001100111100000101100011010011010001100011010011011000122121121211212112122221111211222212211222212111211221121211122122112122111111111", "positions_angstrom": [[3.617, 1.126, 7.318], [1.288, 1.473, 13.754], [7.659, 0.631, 11.042], [7.168, 0.644, 9.475], [2.63, 7.328, 5.492], [7.033, 5.72, 11.486], [3.224, 1.399, 11.4], [6.095, 4.151, 5.729], [7.214, 7.088, 12.365], [1.507, 3.139, 6.114], [9.418, 0.23, 5.946], [2.105, 8.467, 9.897], [2.141, 4.634, 5.876], [0.182, 6.115, 5.938], [6.177, 3.03, 10.085], [10.441, 2.784, 5.782], [6.279, 2.517, 5.919], [1.749, 6.162, 6.268], [7.219, 9.412, 6.797], [8.988, 1.961, 7.868], [3.343, 10.272, 11.596], [7.254, 9.707, 11.679], [2.459, 2.173, 5.218], [8.832, 9.543, 6.898], [6.463, 4.367, 12.246], [2.029, 8.034, 12.401], [-0.118, 6.685, 13.626], [9.11, 8.863, 13.159], [9.32, 8.074, 6.502], [2.61, 7.685, 8.587], [4.846, 8.746, 6.258], [6.202, 2.205, 7.518], [6.778, 5.261, 6.719], [8.178, 8.38, 11.98], [9.443, 6.507, 6.874], [9.222, 0.97, 10.57], [7.131, 1.765, 12.093], [1.699, 2.822, 7.709], [9.465, 6.393, 8.505], [7.808, 2.2, 5.467], [9.538, 6.495, 10.163], [5.978, 6.13, 10.349], [3.26, 8.761, 6.035], [2.097, 5.51, 13.229], [5.09, 1.649, 5.202], [9.194, 1.832, 6.244], [2.922, 1.661, 9.833], [2.925, 8.735, 11.263], [9.324, 9.931, 8.397], [8.492, 5.374, 10.826], [3.969, 6.852, 8.901], [2.619, 8.9, 7.513], [6.53, 4.688, 8.219], [0.44, 6.297, 10.998], [6.018, 2.892, 11.664], [3.077, 2.262, 8.345], [6.088, 8.315, 7.165], [6.265, 6.781, 6.674], [1.132, 6.598, 12.538], [2.05, 1.835, 12.338], [3.602, 1.123, 5.688], [4.573, 2.202, 11.92], [8.343, 5.433, 6.374], [1.749, 6.509, 7.875], [4.44, 8.102, 11.112], [3.088, 6.103, 17.89], [5.746, 3.326, 8.596], [8.748, 0.818, 8.996], [5.158, 7.392, 9.831], [5.972, 8.356, 8.797], [3.092, 10.142, 5.185], [4.138, 3.494, 8.446], [0.003, 6.004, 18.722], [-0.862, 7.747, 20.267], [-0.814, 9.498, 22.222], [5.297, 2.447, 18.413], [0.552, 9.496, 20.747], [-0.162, 1.166, 16.473], [7.677, 2.721, 15.142], [5.801, 2.49, 20.765], [-0.777, 7.851, 18.122], [4.39, 0.744, 20.277], [6.97, 2.794, 16.945], [7.321, 9.04, 15.088], [8.393, 4.24, 21.857], [5.186, 0.11, 16.417], [7.245, 9.494, 22.287], [-0.849, 4.228, 18.183], [-0.005, 7.057, 16.393], [6.912, 4.239, 20.478], [5.516, 4.346, 16.48], [5.801, 5.99, 20.765], [1.988, 9.494, 22.281], [7.247, 5.994, 22.287], [0.552, 2.495, 20.744], [5.544, 9.426, 18.673], [4.156, 7.71, 18.149], [-0.506, 9.352, 15.738], [2.548, 8.189, 15.737], [5.804, 9.492, 20.761], [3.001, 9.323, 18.102], [0.104, 4.228, 16.423], [4.431, 2.49, 22.238], [4.386, 4.239, 20.279], [0.551, 5.996, 20.747], [1.667, 7.747, 20.463], [7.889, 4.678, 17.368], [6.916, 7.742, 20.474], [8.391, 7.742, 21.857], [4.31, 4.413, 18.122], [2.852, 3.776, 17.008], [4.387, 7.735, 20.278], [7.246, 2.489, 22.29], [8.393, 0.743, 21.856], [4.432, 5.988, 22.238], [1.458, 9.708, 16.397], [-0.864, 4.245, 20.265], [1.344, 2.558, 16.666], [2.526, 0.966, 17.054], [-0.28, 1.472, 13.366], [-0.812, 2.496, 22.222], [9.328, 0.745, 18.159], [5.387, 7.688, 16.51], [3.134, 4.244, 21.859], [4.431, 9.492, 22.228], [9.094, 7.706, 14.934], [5.604, 6.031, 18.61], [1.67, 0.744, 20.461], [8.367, 9.471, 18.455], [3.134, 7.743, 21.859], [0.433, 2.574, 18.616], [8.004, 7.484, 17.106], [4.194, 0.505, 18.058], [1.666, 4.248, 20.463], [-0.813, 5.994, 22.223], [6.854, 9.346, 17.044], [-0.86, 0.75, 20.265], [3.136, 0.742, 21.858], [0.397, 9.525, 18.386], [7.826, 6.066, 14.871], [6.918, 0.742, 20.47], [6.705, 6.034, 16.473], [1.989, 2.495, 22.274], [1.989, 5.997, 22.278], [1.511, 2.79, 14.681], [8.614, 0.532, 14.644], [9.477, 4.075, 13.86], [1.873, 0.15, 14.511], [8.371, 2.54, 18.416], [4.432, 9.243, 14.393], [7.637, 0.747, 16.896], [8.905, 7.938, 10.582], [1.866, 5.887, 15.705]]}, "run_times": ["melt and quench of 2 cells with the learned potential PET-MAD, 64 runs (153 atoms): 1,863 to 4,908 s each on 4 vCPUs (AMD EPYC, Intel Xeon).", "r²SCAN relaxation, 128 runs (153 atoms): 119 to 816 s each on 16 vCPUs (AMD EPYC, Intel Xeon).", "HSE06 single point, 4 runs (153 atoms): 329 to 444 s each on 16 vCPUs (AMD EPYC)."]}